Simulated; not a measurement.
{"title": "PH₃(g) → PH₂* + H*, at the two atoms of one dimer (bare As and bare As) on InAs(001)-β2(2×4)", "sort": "dissociative adsorption", "process": "epitaxy on InAs from the vapour, or its doping, pretreatment or contamination", "equation": "PH₃(g) → PH₂* + H*", "surface": "InAs(001)-β2(2×4): two As dimers on top and one in a trench. It is clean. The site is the two atoms of one dimer (As and As), which are bare. That dimer is a top one. In the equation, * marks a group on the surface.", "molecules": ["phosphine"], "series": [{"series": "dissociative adsorption, as the crystal changes (reaction: PH₃(g) → PH₂* + H*; face: (001)-β2(2×4); cover of the other sites: none; at the two atoms of one dimer (bare As and bare As))", "what_changes": "the crystal", "here": "InAs"}, {"series": "dissociative adsorption, as the face changes (reaction: PH₃(g) → PH₂* + H*; crystal: InAs; cover of the other sites: none)", "what_changes": "the face", "here": "(001)-β2(2×4), at the two atoms of one dimer (bare As and bare As)"}, {"series": "dissociative adsorption, as the reaction changes (crystal: InAs; face: (001)-β2(2×4); cover of the other sites: none; at the two atoms of one dimer (bare As and bare As))", "what_changes": "the reaction", "here": "PH₃(g) → PH₂* + H*"}, {"series": "dissociative adsorption, as the site changes (reaction: PH₃(g) → PH₂* + H*; crystal: InAs; face: (001)-β2(2×4); cover of the other sites: none)", "what_changes": "the site", "here": "at the two atoms of one dimer (bare As and bare As)"}], "method": {"slab": "The slab has 7 atomic layers, and was built at the bulk's r²SCAN+rVV10 lattice constants. Its lowest two layers are held, as is the underside's ending of H on three dangling bonds in four. The top's reconstruction and cover were chosen, and weren't tested against others. For this record DFT relaxed all but the 56 held atoms of the slab's 124 (In₄₄As₅₆H₂₄), in a periodic cell of 17.20 by 17.20 Å at 90° (2.96 nm²) that is 25 Å high.", "dft": "Plane-wave PAW DFT in our DFT code, with a cutoff of 510 eV (around which the plane waves fade out), the single k-point (0.25, 0.25), Gaussian smearing of 0.02 eV and a dipole correction. Each gas is one molecule in a box, at the same cutoff. Structures were converged on r²SCAN+rVV10's own forces, to 0.03 eV/Å unless a doubt says otherwise, by our optimiser, in which a learned potential only chooses the next point. Each energy is then a single point with a search for lower electronic states, magnetic ones included. The values in HSE06-D3(BJ), rev-vdW-DF2 and RPBE are such single points on r²SCAN+rVV10's structures, and not those methods' own minima or saddles. RPBE has no dispersion term, so can put a state that dispersion binds, as it does a large adsorbed molecule, far too high.", "search": "Paths were searched with the potential PET-MAD (PET-MAD-S 1.6, learned from r²SCAN without spin), with D3(BJ) added. From 2 choices of reacting atoms it relaxed 131 poses with the bonds half made, tried to climb from 22 of them to saddles, and drove the bonds from 10 other starts, and found 20 paths, repeats included. 3 of the lowest paths were then tried in DFT. The record gives one that runs downhill from the gas if there is one, and otherwise the lowest, preferring those without side reactions. Each saddle has a negative curvature in DFT, and was followed down on both sides. A lower path, or another reaction altogether, may exist. Any barrier between the gas and the path's start wasn't searched for in DFT.", "zero_point_terms": "They are harmonic, from the vibrations of 10 atoms at and around the reacting bonds, with all the others held. Each is for r²SCAN+rVV10's own states, and needn't suit a method whose value is between others.", "warnings": "The optimiser's points go through the program's interface for dynamics, which can warn of a trajectory's energy whenever the search jumps to an unrelated structure. A real change of electronic state at a given structure shows against its single point, and is then listed as a doubt."}, "known_errors": ["This sort of step missed our check against measurements. Against 3 measured activation energies of hydrides' and HCl's sticking on Si(001) and Ge(001), with zero-point terms added and the lowest of our mechanisms for each, r²SCAN+rVV10 was off by 0.33 eV on average (98% of their mean size), and too low in each. On the same structures the error was 0.26 eV (77%) in HSE06-D3(BJ), 0.21 eV (62%) in rev-vdW-DF2, 0.19 eV (57%) in RPBE. An apparent activation energy of sticking is only a rough measure of the saddle's energy from the gas.", "In 94 random steps of this kind, a second search with two to four times the tries found a path more than 0.1 eV lower, or one with no barrier, in 6, where barriers averaged 1.0 eV. Six slower ones hadn't ended, and neither search can find a mechanism that wasn't among its routes.", "On our structures, mostly of non-metals, VASP's single points repeated 133 of r²SCAN+rVV10's barriers to 0.008 eV on average (1% of their mean size), and 159 reaction energies to 0.012 eV (1%). A finer k-mesh moved such values by under 0.01 eV on average (under 1%), and by 0.17 eV at most.", "Energies are electronic ones, extrapolated to no smearing, with no zero-point, thermal or entropy terms and no spin–orbit coupling. They hold for this slab and coverage, and the slab's size wasn't varied for this case."], "reacting_bonds": {"site_and_mechanism": "PH₂ goes to a surface As atom and H to the other", "bonds_to_form": ["P125–As4", "H126–As6"], "bonds_to_break": ["P125–H126"], "bonds_free_to_break_or_stay": ["As4–As6"]}, "outcome": "Two saddles were found on the path.", "values": [{"quantity": "barrier", "definition": "The energy of saddle 1 less that of the path's start. It's the path's largest rise from a minimum to a later saddle.", "eV": {"r²SCAN+rVV10": 1.47, "HSE06-D3(BJ)": 1.55, "rev-vdW-DF2": 1.39, "RPBE": 1.38}, "agreement": "The slab's 3 methods with dispersion span 0.16 eV, or 11% of r²SCAN+rVV10's value.", "zero_point_term_to_add_eV": {"r²SCAN+rVV10": -0.13}}, {"quantity": "saddle's energy from the gas", "definition": "The energy of saddle 1 less that of the reactants apart. It's negative where the saddle lies below the gas's level.", "eV": {"r²SCAN+rVV10": 0.81, "HSE06-D3(BJ)": 0.78, "rev-vdW-DF2": 0.89, "RPBE": 1.28}, "agreement": "The slab's 3 methods with dispersion agree on the sign, and span 0.11 eV, or 14% of r²SCAN+rVV10's value. RPBE, without dispersion, has the same sign as r²SCAN+rVV10.", "zero_point_term_to_add_eV": {"r²SCAN+rVV10": -0.08}}, {"quantity": "reverse barrier", "definition": "The energy of saddle 1 less that of intermediate 2. It's the largest such rise on the way back from the path's end.", "eV": {"r²SCAN+rVV10": 1.4, "HSE06-D3(BJ)": 1.51, "rev-vdW-DF2": 1.29, "RPBE": 1.31}, "agreement": "The slab's 3 methods with dispersion span 0.22 eV, or 16% of r²SCAN+rVV10's value.", "zero_point_term_to_add_eV": {"r²SCAN+rVV10": -0.11}}, {"quantity": "adsorption energy", "definition": "The energy of the path's start less that of the reactants apart. It's negative where the gas binds, before it reacts. Only places near the reacting sites were searched.", "eV": {"r²SCAN+rVV10": -0.65, "HSE06-D3(BJ)": -0.77, "rev-vdW-DF2": -0.5, "RPBE": -0.09}, "agreement": "The slab's 3 methods with dispersion agree on the sign, and span 0.27 eV, or 42% of r²SCAN+rVV10's value. RPBE, without dispersion, has the same sign as r²SCAN+rVV10.", "zero_point_term_to_add_eV": {"r²SCAN+rVV10": 0.05}}, {"quantity": "reaction energy", "definition": "The energy of the path's end less that of the reactants apart. It's negative where the step releases energy. The product is the minimum in which this path ends, and may not be the lowest.", "eV": {"r²SCAN+rVV10": 0.08, "HSE06-D3(BJ)": -0.02, "rev-vdW-DF2": 0.18, "RPBE": 0.6}, "agreement": "The slab's 3 methods with dispersion lie on both sides of zero, and span 0.20 eV. RPBE, without dispersion, has the same sign as r²SCAN+rVV10.", "zero_point_term_to_add_eV": {"r²SCAN+rVV10": 0.05}}, {"quantity": "reaction energy to the lowest product found", "definition": "The same equation's energy, to the lowest product of a separate search over sites and conformers, which was built by rule and relaxed by DFT. No path to that product was calculated. This case's series take this value. Its route or site, before it relaxed: PH₂ goes to a surface As atom and H to the other. In it As4 is bonded to H126, In14 and In13; As6 is bonded to P125, In17 and In16; P125 is bonded to H128, H127 and As6; H126 is bonded to As4.", "eV": {"r²SCAN+rVV10": -0.55, "HSE06-D3(BJ)": -0.73, "rev-vdW-DF2": -0.38, "RPBE": 0.1}, "agreement": "The slab's 3 methods with dispersion agree on the sign, and span 0.35 eV, or 64% of r²SCAN+rVV10's value. RPBE, without dispersion, has the opposite sign to r²SCAN+rVV10."}], "rate_constants": {"about": "log₁₀ of rates in s⁻¹ over one saddle at one site, by harmonic transition-state theory. Each takes its method's energies, and r²SCAN+rVV10's quantum vibrations of the atoms that the zero-point terms cover, with those under 50 cm⁻¹ raised to that. The spread is that of the methods with dispersion. It isn't the whole error, since tunnelling, other paths, anharmonic motion and the other atoms' entropy are left out. None is given where a barrier is too low for the theory, or from a molecule that the method binds by under 3kT. They haven't been checked against measurements, and aren't rates of growth or etching.", "tables": [{"of": "From the gas over saddle 1. It's for a free site and an ideal gas at 1 Torr, and holds while adsorbed molecules mostly desorb again. None is given where they would mostly fill the site.", "rates": [{"celsius": 400, "log10_per_second": {"r²SCAN+rVV10": -2.7, "HSE06-D3(BJ)": -2.4, "rev-vdW-DF2": -3.3, "RPBE": -6.2}, "spread_in_decades": 0.9}, {"celsius": 550, "log10_per_second": {"r²SCAN+rVV10": -1.5, "HSE06-D3(BJ)": -1.3, "rev-vdW-DF2": -2.0, "RPBE": -4.4}, "spread_in_decades": 0.7}, {"celsius": 700, "log10_per_second": {"r²SCAN+rVV10": -0.7, "HSE06-D3(BJ)": -0.5, "rev-vdW-DF2": -1.1, "RPBE": -3.1}, "spread_in_decades": 0.6}]}, {"of": "From the path's start over saddle 1. The molecule can desorb instead, so this doesn't rank gases by how readily they react.", "rates": [{"celsius": 400, "log10_per_second": {"r²SCAN+rVV10": 2.4, "HSE06-D3(BJ)": 1.8, "rev-vdW-DF2": 3.0, "RPBE": null}, "spread_in_decades": 1.2}, {"celsius": 550, "log10_per_second": {"r²SCAN+rVV10": 4.3, "HSE06-D3(BJ)": 3.8, "rev-vdW-DF2": 4.8, "RPBE": null}, "spread_in_decades": 1.0}, {"celsius": 700, "log10_per_second": {"r²SCAN+rVV10": 5.6, "HSE06-D3(BJ)": 5.2, "rev-vdW-DF2": 6.0, "RPBE": null}, "spread_in_decades": 0.8}]}, {"of": "Backwards from intermediate 2 over saddle 1.", "rates": [{"celsius": 400, "log10_per_second": {"r²SCAN+rVV10": 3.3, "HSE06-D3(BJ)": 2.5, "rev-vdW-DF2": 4.2, "RPBE": 4.0}, "spread_in_decades": 1.7}, {"celsius": 550, "log10_per_second": {"r²SCAN+rVV10": 5.2, "HSE06-D3(BJ)": 4.5, "rev-vdW-DF2": 5.9, "RPBE": 5.7}, "spread_in_decades": 1.4}, {"celsius": 700, "log10_per_second": {"r²SCAN+rVV10": 6.4, "HSE06-D3(BJ)": 5.9, "rev-vdW-DF2": 7.0, "RPBE": 6.9}, "spread_in_decades": 1.1}]}]}, "notes": ["Where two minima follow each other on the path, the saddle between them wasn't located. They can differ in conformation or in bonding."], "states": {"about": "All of these are r²SCAN+rVV10's, unless a key names another method. An atom's number is its place in the cell, and a bonded neighbour is any atom within about 1.3 times the sum of the covalent radii, which at a saddle can be a mere contact. Energies count from the surface before the step, with any arriving gas far away. An imaginary wavenumber is from DFT's curvature along a direction that the optimiser's model gave, so its size is a lower limit. Stiff vibrations are the harmonic ones above 1300 cm⁻¹, of the atoms around the reacting bonds alone. Bader's charges are left out where their basins were doubtful, and on a slab with covalent bonds between like atoms, where their signs can mislead. Löwdin's are on another scale, and are too positive by the electrons that their orbitals miss, as their mean shows. A slab's gap and edges are those of the whole thin slab at its k-points, surface states and underside included, so they aren't the material's own. Those points omit Γ, so they can overstate even the slab's gap, and serve only to compare states. Where a molecule has no bound empty level, its LUMO is a state of its box. The dipole is the whole cell's, and is positive where its positive end is on top.", "in_order": [{"state": "the surface before the step", "is": "a minimum", "lengths_Å": {"As4–As6": 2.48}, "bonded_neighbours_Å": {"As4": "As6 2.48, In14 2.59, In13 2.71", "As6": "As4 2.48, In17 2.59, In16 2.72"}, "loewdin_charges_e": {"As4": -0.12, "As6": -0.12, "mean of all atoms": 0.03}, "gap_eV": {"r²SCAN+rVV10": 1.1, "HSE06-D3(BJ)": 1.47}, "band_edges_from_the_vacuum_eV": {"r²SCAN+rVV10": {"highest_filled": -5.26, "lowest_empty": -4.15}, "HSE06-D3(BJ)": {"highest_filled": -5.45, "lowest_empty": -3.98}}, "dipole_e_Å": -0.65}, {"state": "the arriving gas", "is": "a molecule of PH₃", "lengths_Å": {"P125–H126": 1.42}, "stiff_vibrations_per_cm": [2395, 2403, 2405], "bonded_neighbours_Å": {"P125": "H126 1.42, H127 1.42, H128 1.42", "H126": "P125 1.42"}, "loewdin_charges_e": {"P125": 0.06, "H126": 0.04, "mean of all atoms": 0.05}, "homo_lumo_gap_eV": {"r²SCAN+rVV10": 6.77, "HSE06-D3(BJ)": 6.92}}, {"state": "the path's start", "is": "a minimum", "energy_eV": -0.65, "lengths_Å": {"P125–As4": 5.16, "H126–As6": 4.1, "P125–H126": 1.41, "As4–As6": 2.49}, "stiff_vibrations_per_cm": [2412, 2444, 2457], "bonded_neighbours_Å": {"As4": "As6 2.49, In14 2.59, In13 2.72", "As6": "As4 2.49, In17 2.62, In16 2.69", "P125": "H127 1.41, H128 1.41, H126 1.41, In17 2.78", "H126": "P125 1.41"}, "loewdin_charges_e": {"As4": -0.13, "As6": -0.16, "P125": 0.28, "H126": 0.07, "mean of all atoms": 0.03}, "gap_eV": {"r²SCAN+rVV10": 1.12, "HSE06-D3(BJ)": 1.48}, "dipole_e_Å": -0.36, "other_bonds_since_the_reactants": "In17–P125 formed"}, {"state": "saddle 1", "is": "a saddle", "energy_eV": 0.81, "lengths_Å": {"P125–As4": 4.7, "H126–As6": 1.79, "P125–H126": 1.94, "As4–As6": 2.47}, "angles_deg": {"H126–P125–As4": 34, "As6–As4–P125": 51, "P125–H126–As6": 162, "As4–As6–H126": 100}, "imaginary_wavenumber_per_cm": 887, "stiff_vibrations_per_cm": [2391, 2414], "bonded_neighbours_Å": {"As4": "As6 2.47, In14 2.59, In13 2.71", "As6": "H126 1.79, As4 2.47, In17 2.69, In16 2.74", "P125": "H127 1.42, H128 1.42, In17 2.68", "H126": "As6 1.79, In17 2.22"}, "loewdin_charges_e": {"As4": -0.12, "As6": -0.13, "P125": -0.06, "H126": 0.08, "mean of all atoms": 0.03}, "gap_eV": {"r²SCAN+rVV10": 1.13, "HSE06-D3(BJ)": 1.5}, "dipole_e_Å": -0.58, "other_bonds_since_the_reactants": "In17–P125 and In17–H126 formed"}, {"state": "intermediate 1", "is": "a minimum", "energy_eV": -0.56, "lengths_Å": {"P125–As4": 5.35, "H126–As6": 1.51, "P125–H126": 4.35, "As4–As6": 2.47}, "other_bonds_since_the_reactants": "In17–P125 formed"}, {"state": "intermediate 2", "is": "a minimum", "energy_eV": -0.59, "lengths_Å": {"P125–As4": 5.16, "H126–As6": 1.51, "P125–H126": 4.2, "As4–As6": 2.47}, "stiff_vibrations_per_cm": [2189, 2356, 2363], "bonded_neighbours_Å": {"As4": "As6 2.47, In14 2.60, In13 2.72", "As6": "H126 1.51, As4 2.47, In16 2.71, In17 2.71", "P125": "H128 1.42, H127 1.42, In17 2.53", "H126": "As6 1.51"}, "loewdin_charges_e": {"As4": -0.13, "As6": 0.04, "P125": -0.1, "H126": 0.04, "mean of all atoms": 0.03}, "gap_eV": {"r²SCAN+rVV10": 1.13, "HSE06-D3(BJ)": 1.5}, "dipole_e_Å": -0.55, "other_bonds_since_the_reactants": "In17–P125 formed"}, {"state": "saddle 2", "is": "a saddle", "energy_eV": 0.78, "lengths_Å": {"P125–As4": 2.77, "H126–As6": 1.51, "P125–H126": 3.23, "As4–As6": 2.46}, "angles_deg": {"H126–P125–As4": 59, "As6–As4–P125": 76, "P125–H126–As6": 76, "As4–As6–H126": 95}, "imaginary_wavenumber_per_cm": 173, "stiff_vibrations_per_cm": [2174, 2365, 2409], "bonded_neighbours_Å": {"As4": "As6 2.46, In14 2.61, In13 3.30, P125 2.77", "As6": "H126 1.51, As4 2.46, In17 2.67, In16 2.70", "P125": "H127 1.42, H128 1.42, In17 2.61, As4 2.77", "H126": "As6 1.51"}, "loewdin_charges_e": {"As4": 0.02, "As6": 0.03, "P125": 0.04, "H126": 0.04, "mean of all atoms": 0.03}, "gap_eV": {"r²SCAN+rVV10": 1.0, "HSE06-D3(BJ)": 1.31}, "dipole_e_Å": -0.31, "other_bonds_since_the_reactants": "In17–P125 formed, and As4–In13 parted"}, {"state": "the path's end", "is": "a minimum", "energy_eV": 0.08, "lengths_Å": {"P125–As4": 2.33, "H126–As6": 1.51, "P125–H126": 3.57, "As4–As6": 2.48}, "stiff_vibrations_per_cm": [2174, 2382, 2404], "bonded_neighbours_Å": {"As4": "P125 2.33, As6 2.48, In14 2.81", "As6": "H126 1.51, As4 2.48, In17 2.65, In16 2.77", "P125": "H127 1.42, H128 1.42, As4 2.33, In17 2.71", "H126": "As6 1.51"}, "loewdin_charges_e": {"As4": -0.04, "As6": 0.01, "P125": 0.23, "H126": 0.04, "mean of all atoms": 0.03}, "gap_eV": {"r²SCAN+rVV10": 1.08, "HSE06-D3(BJ)": 1.42}, "dipole_e_Å": -0.18, "other_bonds_since_the_reactants": "In13–In14 and In17–P125 formed, and As4–In13 parted"}]}, "structures": {"about": "Positions in Å of the reacting groups and the atoms that hold them, with the vacuum along +z. The slab is periodic in its plane, so two bonded atoms may be printed a cell apart. The minima and saddles are r²SCAN+rVV10's.", "the path's start": "As4 8.65 7.37 16.26; As6 8.62 9.85 16.26; In13 6.55 6.69 14.66; In14 10.18 6.61 14.31; In16 6.55 10.50 14.67; In17 10.38 10.58 14.46; P125 12.63 10.65 16.10; H126 12.60 9.82 17.24; H127 12.82 11.89 16.76; H128 13.95 10.41 15.67", "saddle 1": "As4 8.65 7.32 16.25; As6 8.58 9.78 16.11; In13 6.54 6.70 14.67; In14 10.21 6.58 14.31; In16 6.42 10.56 14.62; In17 10.47 10.55 14.37; P125 12.20 10.40 16.42; H126 10.27 10.15 16.54; H127 11.77 11.21 17.50; H128 12.02 9.15 17.06", "saddle 2": "As4 9.40 7.84 16.55; As6 8.58 10.00 15.72; In13 6.88 6.65 14.80; In14 10.03 6.70 14.29; In16 6.26 10.53 14.44; In17 10.84 10.64 14.46; P125 11.62 9.49 16.68; H126 8.64 10.68 17.08; H127 11.57 10.49 17.68; H128 12.96 9.07 16.88", "the path's end": "As4 10.06 8.32 16.92; As6 8.77 10.19 15.92; In13 6.78 6.55 14.52; In14 9.66 6.78 14.60; In16 6.39 10.52 14.53; In17 10.73 10.72 14.21; P125 11.96 9.51 16.30; H126 8.90 11.19 17.04; H127 12.31 10.25 17.45; H128 13.06 8.62 16.27"}, "run_times": ["relaxations with the learned potential PET-MAD and D3(BJ) (124 atoms): 26 s on 8 vCPUs (AMD EPYC).", "search for the step's paths with the learned potential PET-MAD and D3(BJ) (128 atoms): 5,299 s on 16 vCPUs (AMD EPYC).", "r²SCAN+rVV10 relaxation in our DFT code, with the learned potential PET-MAD choosing the steps, 10 runs (124 to 128 atoms): 132 to 466 s each on 16 vCPUs (AMD EPYC, Intel Xeon).", "r²SCAN+rVV10 single point in our DFT code, with a search for lower electronic states, 16 runs (124 to 128 atoms): 223 to 739 s each on 16 vCPUs (AMD EPYC, Intel Xeon, Intel Xeon 6975P-C).", "r²SCAN+rVV10 relaxation of a molecule in our DFT code, with the learned potential PET-MAD choosing the steps, 2 runs (4 atoms): 12 to 22 s each on 8 vCPUs (AMD EPYC).", "r²SCAN+rVV10 single point of a molecule in our DFT code, with a search for lower electronic states (4 atoms): 16 s on 8 vCPUs (AMD EPYC).", "r²SCAN+rVV10 search for saddles and their ends in our DFT code, with the learned potential PET-MAD choosing the steps (128 atoms): 5,223 s on 16 vCPUs (Intel Xeon).", "search for the lowest product with the learned potential PET-MAD and D3(BJ) (128 atoms): 292 s on 16 vCPUs (Intel Xeon).", "rev-vdW-DF2 single point in our DFT code, with a search for lower electronic states, 3 runs (124 to 128 atoms): 184 to 265 s each on 16 vCPUs (AMD EPYC, Intel Xeon 6975P-C).", "RPBE single point in our DFT code, with a search for lower electronic states, 3 runs (124 to 128 atoms): 144 to 258 s each on 16 vCPUs (AMD EPYC, Intel Xeon 6975P-C).", "HSE06-D3(BJ) single point in our DFT code, with a search for lower electronic states, 2 runs (128 atoms): 43 to 46 s each on one H100.", "rev-vdW-DF2 single point of a molecule in our DFT code, with a search for lower electronic states (4 atoms): 9 s on 8 vCPUs (AMD EPYC).", "RPBE single point of a molecule in our DFT code, with a search for lower electronic states (4 atoms): 6 s on 8 vCPUs (AMD EPYC).", "HSE06-D3(BJ) single point of a molecule in our DFT code, with a search for lower electronic states (4 atoms): 10 s on 8 vCPUs (AMD EPYC).", "HSE06-D3(BJ) single point in our DFT code, with a search for lower electronic states (124 atoms): 43 s on one H200.", "rev-vdW-DF2 single points on 4 structures in our DFT code, with a search for lower electronic states (128 atoms): 485 s on 16 vCPUs (AMD EPYC).", "RPBE single points on 4 structures in our DFT code, with a search for lower electronic states (128 atoms): 1,881 s on 16 vCPUs (Intel Xeon).", "HSE06-D3(BJ) single points on 4 structures in our DFT code, with a search for lower electronic states (128 atoms): 168 s on one H100.", "r²SCAN+rVV10 force constants by finite differences in our DFT code, 6 runs (124 to 128 atoms): 1,569 to 5,218 s each on 16 vCPUs (AMD EPYC, Intel Xeon).", "r²SCAN+rVV10 force constants by finite differences in our DFT code (4 atoms): 36 s on 8 vCPUs (AMD EPYC)."]}